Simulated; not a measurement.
{"material": "amorphous Hf₇₀Ti₃₀ oxide", "family": "amorphous high-κ oxides", "design": {"base": "Hf", "second": "Ti", "second_percent": 30, "third": null, "third_percent": 0, "fourth": null, "fourth_percent": 0, "nitrogen": 0}, "nominal_atomic_percent": {"Hf": 23.33, "O": 66.67, "Ti": 10.0}, "method": "One cell of this glass, which learned potentials quenched from the melt and DFT then relaxed. One cell's values scatter about the glass's. Springs kept the hot anions from pairing. So fast a quench leaves more disorder than a real glass has, and the composition may really crystallise or unmix. VASP then calculated the cells in r²SCAN+rVV10 at one k-point, without spin. A cell counts as relaxed if no force is over 0.15 eV/Å. A learned potential proposes how the ions follow a strain or a field, and directions in which it slides are pinned. That can leave one cell's modulus a fifth too high. The moduli are Voigt's averages, an upper bound. Neighbours are counted within 1.32 times the cation's usual distance to its three nearest anions, and their means are over the cations. The mean bond length averages each kind of bond's median. The formation energy is from the elements' crystals and molecules, whose runs had their own cutoff and k-meshes, with no correction. The electrons' responses are plain r²SCAN's. The spectrum is of independent electrons on a finer mesh, with the empty bands raised by HSE06's shift. Tauc's line is fitted where α is 30,000 to 200,000 per cm, and no gap is given where it ends well below the cells' lowest transitions. The index is at 633 nm, from ε∞ in a finite field, with that spectrum's dispersion.", "check_against_measurements": {"summary": "Against measurements on dense films and bulk glasses of oxides and oxynitrides, this method's mean error, and its root-mean-square error in a change, were: density 1% low and 5% (45 cases); Young's modulus 18% low and 21% (29 cases); index 1% high and 3% (34 cases); dielectric constant κ 3% low and 37% (76 cases); Tauc gap 13% low and 23% (31 cases, and 1 with no value). Over amorphous materials of all sorts, they were 1% high and 2% for 50 bond lengths, and 1% high and 13% for 53 coordination numbers. No formation energy or thermal conductivity was compared.", "properties": {"density": {"bar": "met", "least_change_taken_as_resolved": "12%"}, "Young's modulus": {"bar": "missed, with an error in a change of 21% (23% among films), against a bar of 11% and 64% for predicting no change", "least_change_taken_as_resolved": "26%"}, "refractive index": {"bar": "missed, with an error in a change of 4.1% among films, against a bar of 3.5% and 19% for predicting no change", "least_change_taken_as_resolved": "7%"}, "dielectric constant κ": {"bar": "missed, with an error in a change of 37% (45% among films), against a bar of 15% and 90% for predicting no change", "least_change_taken_as_resolved": "57%"}, "Tauc gap": {"bar": "missed, with an error in a change of 23%, against a bar of 9% and 39% for predicting no change", "least_change_taken_as_resolved": "26%"}, "mean bond length": {"bar": "missed, with an error in a change of 2.7% among films, against a bar of 2% and 22% for predicting no change", "least_change_taken_as_resolved": "4%"}, "mean coordination number": {"bar": "missed, with an error in a change of 13% (15% among films), against a bar of 10% and 69% for predicting no change", "least_change_taken_as_resolved": "17%"}}}, "atoms_in_the_cell": {"Hf": 23, "O": 66, "Ti": 10}, "density_g_per_cm3": 7.591, "youngs_modulus_gpa": 133.413, "mean_coordination": 6.0, "mean_bond_length_angstrom": 2.041, "formation_energy_ev_per_atom": -3.562, "static_dielectric_constant": 21.599, "refractive_index": 2.154, "tauc_gap_ev": 4.337, "bulk_modulus_gpa": 122.497, "shear_modulus_gpa": 50.594, "electronic_dielectric_constant": 4.46, "hse06_gap_between_levels_at_gamma_ev": 4.251, "failures": [], "structure_from_the_learned_potential": {"cubic_cell_side_angstrom": 10.743, "positions_angstrom": {"Hf": [[5.761, 0.782, 5.868], [8.001, 6.538, 0.016], [5.798, 1.599, 10.541], [0.538, 4.23, 4.126], [7.543, 9.376, 4.629], [6.995, 6.082, 7.392], [2.133, 2.103, 6.575], [10.499, 6.819, 7.865], [2.051, 4.962, 9.315], [2.847, 7.98, 10.262], [2.266, 0.672, 3.241], [3.779, 5.266, 4.963], [6.133, 6.563, 3.26], [7.348, 3.499, 4.965], [7.336, 9.222, 8.409], [9.269, 1.57, 9.787], [0.17, 6.385, 1.477], [4.906, 9.827, 2.313], [4.736, 3.661, 7.79], [10.363, 9.115, 3.486], [10.6, 9.477, 9.65], [7.95, 9.5, 1.296], [2.053, 9.511, 6.61]], "O": [[6.22, 7.869, 5.188], [9.942, 7.439, 9.853], [8.787, 7.814, 4.351], [10.727, 6.609, 5.889], [8.892, 5.369, 7.016], [1.911, 1.358, 1.152], [2.292, 0.437, 7.891], [9.209, 10.474, 0.096], [6.3, 10.734, 1.096], [9.981, 3.04, 2.754], [9.267, 5.131, 0.862], [1.693, 2.632, 3.5], [0.006, 1.569, 6.601], [10.169, 2.723, 0.393], [7.238, 3.187, 2.843], [4.946, 4.586, 3.45], [3.38, 8.993, 8.567], [8.98, 10.614, 8.358], [0.468, 0.848, 9.598], [4.244, 1.1, 2.659], [1.851, 6.291, 0.244], [4.186, 7.014, 3.652], [5.121, 2.983, 1.041], [5.949, 10.69, 8.976], [7.336, 5.568, 4.611], [3.511, 3.614, 6.008], [7.784, 1.672, 5.823], [9.489, 10.115, 5.345], [10.057, 5.755, 3.409], [7.145, 10.107, 6.52], [5.615, 2.386, 4.679], [1.113, 4.679, 2.092], [1.813, 3.439, 10.704], [6.771, 6.086, 1.484], [6.458, 4.114, 6.723], [7.764, 2.225, 0.285], [6.524, 8.519, 2.647], [1.991, 5.755, 4.366], [3.969, 5.086, 8.942], [8.579, 10.185, 3.041], [9.038, 2.663, 8.141], [2.484, 2.96, 8.442], [9.406, 3.919, 5.162], [2.323, 0.511, 5.308], [3.148, 9.47, 3.325], [1.069, 7.751, 2.669], [8.437, 7.715, 7.574], [5.86, 10.453, 4.187], [4.438, 9.927, 6.537], [4.144, 8.672, 0.824], [1.411, 9.156, 10.729], [3.814, 0.939, 10.025], [1.094, 8.884, 4.907], [7.159, 5.643, 9.254], [7.375, 8.435, 10.322], [5.877, 7.865, 7.932], [4.429, 1.596, 7.186], [1.72, 6.813, 8.531], [0.438, 8.954, 7.764], [0.514, 10.668, 2.822], [0.153, 4.785, 8.413], [3.046, 7.833, 5.893], [4.898, 6.055, 6.462], [5.913, 2.778, 9.038], [0.972, 3.762, 6.108], [9.37, 7.965, 1.637]], "Ti": [[2.086, 1.689, 9.981], [10.034, 3.762, 7.076], [4.871, 8.016, 6.393], [8.723, 3.413, 1.531], [0.927, 2.902, 1.57], [5.305, 2.835, 2.785], [2.424, 7.82, 3.969], [4.136, 10.687, 8.405], [9.237, 6.168, 4.988], [9.205, 0.642, 6.563]]}}, "structure_relaxed_by_dft": {"cubic_cell_side_angstrom": 10.725, "positions_angstrom": {"Hf": [[5.748, 0.786, 5.865], [7.944, 6.491, 10.692], [5.778, 1.579, 10.533], [0.534, 4.244, 4.112], [7.548, 9.379, 4.634], [6.976, 6.089, 7.322], [2.14, 2.098, 6.566], [10.467, 6.788, 7.866], [2.048, 4.941, 9.287], [2.877, 7.935, 10.224], [2.263, 0.682, 3.233], [3.777, 5.261, 4.964], [6.134, 6.558, 3.272], [7.328, 3.492, 4.952], [7.318, 9.218, 8.407], [9.249, 1.56, 9.775], [0.149, 6.418, 1.409], [4.901, 9.8, 2.329], [4.73, 3.655, 7.798], [10.347, 9.106, 3.456], [10.586, 9.459, 9.664], [7.932, 9.478, 1.306], [2.021, 9.479, 6.619]], "O": [[6.265, 7.838, 5.216], [9.955, 7.35, 9.911], [8.794, 7.82, 4.352], [0.006, 6.569, 5.884], [8.874, 5.367, 7.001], [1.923, 1.368, 1.148], [2.278, 0.419, 7.878], [9.183, 10.462, 0.103], [6.285, 10.709, 1.1], [9.973, 3.039, 2.752], [9.222, 5.123, 0.859], [1.71, 2.654, 3.485], [0.015, 1.574, 6.613], [10.149, 2.73, 0.385], [7.221, 3.19, 2.831], [4.97, 4.597, 3.461], [3.358, 8.964, 8.523], [8.969, 10.591, 8.357], [0.46, 0.82, 9.588], [4.239, 1.081, 2.65], [1.853, 6.278, 0.219], [4.207, 7.036, 3.705], [5.075, 2.977, 1.034], [5.927, 10.667, 8.978], [7.334, 5.565, 4.625], [3.506, 3.618, 6.011], [7.762, 1.671, 5.804], [9.481, 10.117, 5.346], [10.038, 5.766, 3.385], [7.143, 10.107, 6.528], [5.592, 2.377, 4.659], [1.09, 4.695, 2.065], [1.79, 3.432, 10.677], [6.748, 6.101, 1.48], [6.437, 4.106, 6.696], [7.742, 2.22, 0.28], [6.529, 8.511, 2.67], [1.999, 5.751, 4.334], [3.974, 5.091, 8.941], [8.565, 10.191, 3.046], [9.016, 2.638, 8.117], [2.487, 2.955, 8.428], [9.384, 3.915, 5.148], [2.316, 0.505, 5.297], [3.119, 9.453, 3.295], [1.079, 7.725, 2.648], [8.442, 7.71, 7.601], [5.835, 10.418, 4.2], [4.441, 9.91, 6.529], [4.167, 8.636, 0.81], [1.441, 9.12, 10.7], [3.804, 0.948, 10.004], [1.084, 8.853, 4.897], [7.101, 5.611, 9.191], [7.384, 8.412, 10.308], [5.873, 7.861, 7.909], [4.402, 1.59, 7.173], [1.723, 6.784, 8.488], [0.412, 8.922, 7.774], [0.513, 10.666, 2.798], [0.143, 4.762, 8.4], [3.035, 7.828, 5.897], [4.888, 6.053, 6.457], [5.919, 2.742, 9.012], [0.969, 3.752, 6.082], [9.386, 7.995, 1.665]], "Ti": [[2.074, 1.678, 9.983], [10.016, 3.743, 7.053], [4.862, 8.013, 6.368], [8.714, 3.405, 1.514], [0.927, 2.928, 1.576], [5.298, 2.842, 2.774], [2.4, 7.808, 3.961], [4.113, 10.667, 8.386], [9.235, 6.171, 4.968], [9.186, 0.655, 6.568]]}}, "run_times": ["melt and quench on the learned potential PET-MAD-S 1.6 (with VASP's single points, to correct its pressure), 6 runs (99 to 102 atoms): 6,252 to 10,474 s each on 4 vCPUs (AMD EPYC, Intel Xeon).", "r²SCAN+rVV10 relaxation in VASP, 6 runs (99 to 102 atoms): 372 to 6,483 s each on 16 vCPUs (AMD EPYC, Intel Xeon).", "r²SCAN response to a field in VASP, 4 runs (99 to 102 atoms): 925 to 2,317 s each on 16 vCPUs (AMD EPYC, Intel Xeon).", "r²SCAN+rVV10 force constants in VASP, 4 runs (99 to 102 atoms): 804 to 1,888 s each on 16 vCPUs (AMD EPYC, Intel Xeon).", "r²SCAN+rVV10 elastic constants in VASP, 6 runs (99 to 102 atoms): 1,114 to 3,709 s each on 16 vCPUs (AMD EPYC, Intel Xeon).", "HSE06 levels in VASP, 4 runs (99 to 102 atoms): 172 to 337 s each on 16 vCPUs (AMD EPYC, Intel Xeon).", "r²SCAN optical spectrum in VASP, 4 runs (99 to 102 atoms): 624 to 824 s each on 16 vCPUs (AMD EPYC, Intel Xeon)."]}